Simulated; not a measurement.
{"title": "Diffusion of Ni through CuAl₂, by Al vacancies", "series": ["Guests in CuAl₂, on the Al site", "Ni in intermetallic compounds, on a host atom's site"], "method": "Plane-wave PAW DFT in our DFT code, in a neutral periodic cell of the ideal crystal, of fixed size, at 0 K, with no zero-point energy or spin–orbit coupling. The learned potential PET-MAD-S 1.6 proposed starting structures, and gives none of the values. r²SCAN relaxed them with quicker settings: a 2×2×2 k-mesh, a smearing of 0.2 eV, coarser grids, larger cores for a host's late metals, and plane waves that fade out around 390 eV. r²SCAN's energies are single points at those structures, on a 6×6×5 mesh (interpolated from a coarser one) with that cutoff at 510 eV and a search for lower electronic and magnetic states, and are extrapolated from a smearing of 0.1 eV to none. PBEsol, RPBE and optB86b-vdW gave single points on the coarse mesh, with spin only where r²SCAN has moments and with those structures stretched to each one's own lattice, and take r²SCAN's correction for the mesh.", "search": "The potential found 19 forms and tried 99 paths between them. r²SCAN then made 17 relaxations, screened the saddles that could matter by single points, and made 11 climbing-image elastic bands, from bent starts. No saddle's vibrations were calculated. The search allows one vacancy, within 5.6 Å of the guest, and at most one host atom on a wrong site, so it leaves out clusters of vacancies. This is diffusion through the perfect lattice, while in a real film grain boundaries are often much faster.", "definitions": "The migration barrier is the highest saddle of the lowest path found on which the guest can travel without end, over the defect's lowest form. The pair has to travel as a whole, so the vacancy must also get round the guest, or leave it and come back. A binding energy is positive where the two attract. The activation energies are the highest saddle over the lone guest on its site, with and without the cost of making the vacancy, and hold at low temperature while few guests are paired. But where a vacancy costs less than the binding energy, most guests on these sites are paired in equilibrium, so the one with equilibrium vacancies counts from the pair, and equals the migration barrier. Clusters aren't allowed for. A guest that prefers another sort of site has to pay that difference too. A removed host atom goes to a reservoir at either of two limits. Each is where the host meets that pure element (face-centred cubic Cu; face-centred cubic Al) or, if that comes first, where the other element's vacancies cost nothing. Each method has its own limits, which are named as in r²SCAN. These are outer bounds, which ignore antisites, the host's other compounds and any that the guest would form. A relaxation volume is by how much the defect would swell the crystal at a fixed shape (which the bulk modulus also assumes), and directions are on the conventional cell's three axes.", "known_errors": "Against measurements, the main method's activation energies with equilibrium vacancies, taken at a pure element's chemical potential or midway between the two and not at these records' narrower limits, were 51% off on average (2.25 eV, and at worst 101% too high, for Mo in MoSi₂) for 10 cases in TiC, ZrC, NbC, NiAl, MoSi₂, TiSi₂, CoSi₂ and TiN, and 9 were too high. That misses our mark for the values. The other functionals erred alike. The cell's size and the search's limits explain a part. The rest, which wasn't tested, is probably that real samples are off stoichiometry, and diffuse by clusters of defects or along boundaries. So diffusion in a real film may be many decades faster. The barrier wasn't checked apart from the other terms. In tests, a final mesh 1.6 times as dense moved 9 barriers by 0.01 eV on average (0.4% of their size, and 0.03 eV at most), and 21 vacancies' formation energies by 0.03 eV on average (1.4% of their size, and 0.13 eV at most). Cells of twice the size moved 14 barriers by 0.09 eV on average (3.0% of their size, and 0.39 eV at most), and 12 vacancies' formation energies by 0.07 eV on average (2.3% of their size, and 0.29 eV at most). VASP in our DFT code's place moved 7 barriers by 0.01 eV on average (0.3% of their size, and 0.02 eV at most), and 4 vacancies' formation energies by 0.01 eV on average (0.3% of their size, and 0.02 eV at most). The search can miss a lower path or form. Of 53 routes that a test searched again, twice as hard and with other potentials, 4 ended with a saddle or a resting form over 0.1 eV lower, and 2 with one that much higher, by up to 23% of the barrier. Binding energies are less sure in proportion. The denser mesh moved 7 of them by 0.03 eV on average (9% of their size, and 0.06 eV at most), and the larger cells moved 10 by 0.04 eV (10%, and 0.14 eV at most).", "host": {"name": "CuAl₂", "structure": "the θ phase", "space_group": "I4/mcm (140)", "r²SCAN lattice constants, Å": [6.001, 6.001, 4.801], "r²SCAN bulk modulus, GPa": 114, "supercell": "96 sites, at least 12 Å from their images", "formation energy, eV per atom": {"r²SCAN": -0.16, "PBEsol": -0.17, "RPBE": -0.15, "optB86b-vdW": -0.16}, "r²SCAN mean Bader charges, e": {"Cu": -2.1, "Al": 1.06}, "r²SCAN chemical potentials, in eV from the pure elements'": {"Cu-rich": {"Cu": 0.0, "Al": -0.24}, "Al-rich": {"Cu": -0.48, "Al": 0.0}}}, "values": {"migration barrier, eV": {"r²SCAN": 0.9, "PBEsol": 0.92, "RPBE": 0.85, "optB86b-vdW": 0.85}, "vacancy's formation energy, eV": {"against pure Al": {"r²SCAN": 1.33, "PBEsol": 1.5, "RPBE": 1.3, "optB86b-vdW": 1.4}, "Cu-rich": {"r²SCAN": 1.09, "PBEsol": 1.24, "RPBE": 1.07, "optB86b-vdW": 1.16}, "Al-rich": {"r²SCAN": 1.33, "PBEsol": 1.5, "RPBE": 1.3, "optB86b-vdW": 1.4}}, "activation energy with equilibrium vacancies, eV": {"Cu-rich": {"r²SCAN": 1.8, "PBEsol": 1.98, "RPBE": 1.64, "optB86b-vdW": 1.77}, "Al-rich": {"r²SCAN": 2.04, "PBEsol": 2.24, "RPBE": 1.87, "optB86b-vdW": 2.01}}, "binding energy of the lowest pair, eV": {"r²SCAN": 0.18, "PBEsol": 0.18, "RPBE": 0.28, "optB86b-vdW": 0.24}, "activation energy at a fixed concentration of vacancies, eV": {"r²SCAN": 0.72, "PBEsol": 0.74, "RPBE": 0.57, "optB86b-vdW": 0.62}, "r²SCAN binding energy of a pair 4.88 Å apart, eV": 0.01, "the path's highest hop that moves the guest": {"in which": "the guest moves 3.21 Å", "its top over the lowest pair, eV": {"r²SCAN": 0.9, "PBEsol": 0.92, "RPBE": 0.85, "optB86b-vdW": 0.85}}, "directions": "That barrier is for travel within the (0 0 1) plane or any equivalent. A vacancy that goes further than 5.6 Å from the guest wasn't tried, and might open more directions at that barrier.", "migration barrier in all three dimensions (an upper bound), eV": {"r²SCAN": 0.92, "PBEsol": 0.92, "RPBE": 0.88, "optB86b-vdW": 0.88}, "agreement": "r²SCAN, PBEsol, RPBE and optB86b-vdW put the migration barrier from 0.85 to 0.92 eV, a spread of 8% of r²SCAN's value."}, "rates": {"about": "Each is log₁₀ of a rate in s⁻¹, as ν exp(−E/kT) with that functional's energy. ν is 2.4 THz, the frequency in a sine-shaped well of the limiting hop's r²SCAN height, length and mass. That leaves out the entropy and the number of equivalent hops, which can add two or more decades, and an error of 0.1 eV is 0.75 decades at 400 °C.", "one pair's passages over the highest saddle": {"100 °C": {"r²SCAN": 0.3, "PBEsol": -0.0, "RPBE": 0.9, "optB86b-vdW": 0.9}, "400 °C": {"r²SCAN": 5.7, "PBEsol": 5.5, "RPBE": 6.0, "optB86b-vdW": 6.0}, "800 °C": {"r²SCAN": 8.2, "PBEsol": 8.1, "RPBE": 8.4, "optB86b-vdW": 8.4}}}, "the lowest form, in r²SCAN": {"form": "The guest lies off the sites, 0.94 Å from the nearest. Empty sites: Al (0.9 Å from the guest), Al (3.6 Å from the guest).", "guest's nearest atoms' distances, Å": {"Al": [2.39, 2.39, 2.44, 2.44], "Cu": [2.48, 2.48, 2.48, 2.49]}, "guest's Bader charge, e": -1.63, "guest's Bader volume, Å³": 20.1, "guest's moment, μB": 0.0, "relaxation volume, Å³": -3.3, "atoms around the guest (x y z from it, Å)": "Al 0.37 -2.36 0.00; Al 2.36 -0.37 0.00; Al 0.38 -0.38 2.38; Al 0.38 -0.38 -2.38; Cu 1.39 1.67 1.20; Cu -1.67 -1.39 1.20; Cu -1.67 -1.39 -1.20; Cu 1.39 1.67 -1.21"}, "the highest saddle, in r²SCAN": {"on a hop in which": "the guest moves 3.21 Å", "guest's nearest atoms' distances, Å": {"Al": [2.27, 2.42, 2.42], "Cu": [2.46, 2.47, 2.85, 2.86]}, "guest's moment, μB": 0.0, "relaxation volume, Å³": -3.7, "atoms around the guest (x y z from it, Å)": "Al 2.20 0.55 -0.01; Al -0.08 0.46 2.37; Al -0.08 0.46 -2.38; Cu -2.10 -0.51 1.18; Cu -2.09 -0.51 -1.19; Cu 0.97 2.41 1.18; Cu 0.97 2.41 -1.19; Al 1.90 -1.47 2.33; Al 1.91 -1.47 -2.35"}, "path": {"about": "Energies here are r²SCAN's with the quicker settings, over form A, which is the lowest with the final ones. These hops can be repeated without end, and each round advances the guest by 3.0 Å along [0 1 0] on average.", "forms": {"A": {"energy, eV": 0.0, "form": "The guest lies off the sites, 0.94 Å from the nearest. Empty sites: Al (0.9 Å from the guest), Al (3.6 Å from the guest)."}, "B": {"energy, eV": 0.18, "form": "The guest is on a site of Al, 0.65 Å from its centre. Empty site: Al (5.5 Å from the guest)."}, "C": {"energy, eV": 0.08, "form": "The guest is on a site of Al, 0.1 Å from its centre. Empty site: Al (5.4 Å from the guest)."}, "D": {"energy, eV": 0.09, "form": "The guest is on a site of Al, 0.13 Å from its centre. Empty site: Al (4.9 Å from the guest)."}, "E": {"energy, eV": 0.22, "form": "The guest is on a site of Al, 0.47 Å from its centre. Empty site: Al (3.3 Å from the guest)."}, "F": {"energy, eV": 0.12, "form": "The guest is on a site of Al, 0.1 Å from its centre. Empty site: Al (3.3 Å from the guest)."}, "G": {"energy, eV": 0.03, "form": "The guest is on a site of Al, 0.12 Å from its centre. Empty site: Al (3.1 Å from the guest)."}}, "hops": [{"from": "A", "to": "B", "in which": "an atom of Al moves 2.93 Å", "top, eV": 0.54}, {"from": "B", "to": "C", "in which": "an atom of Al moves 2.64 Å", "top, eV": 0.65}, {"from": "C", "to": "D", "in which": "an atom of Al moves 2.81 Å", "top, eV": 0.64}, {"from": "D", "to": "E", "in which": "an atom of Al moves 2.71 Å", "top, eV": 0.71}, {"from": "E", "to": "F", "in which": "an atom of Al moves 2.98 Å", "top, eV": 0.79}, {"from": "F", "to": "G", "in which": "the guest moves 3.21 Å", "top, eV": 0.84}, {"from": "G", "to": "A", "in which": "an atom of Al moves 3.1 Å and the guest moves 1.06 Å", "top, eV": 0.37}]}, "run_times": ["r²SCAN relaxation of the perfect supercell, in our DFT code (96 atoms): 31 s on 16 vCPUs (AMD EPYC).", "r²SCAN single points at the full cutoff, on the fine mesh with a search for lower electronic states, and on the coarse mesh, in our DFT code, 10 runs (95 to 96 atoms): 407 to 711 s each on 16 vCPUs (AMD EPYC).", "single points in PBEsol, RPBE, optB86b-vdW, in our DFT code, 4 runs (95 to 96 atoms): 53 to 713 s each on 8 vCPUs (AMD EPYC).", "relaxations of a reference crystal or molecule in each functional, in our DFT code, 8 runs (1 to 6 atoms): 6 to 105 s each on 8 vCPUs (AMD EPYC, Intel Xeon).", "a search for forms and paths with the learned potential PET-MAD-S 1.6, which only proposes structures (95 atoms): 1,005 s on 8 vCPUs (AMD EPYC).", "a stretch of the search for the lowest path, which is many r²SCAN relaxations and elastic bands, in our DFT code (95 atoms): 1,750 s on 16 vCPUs (AMD EPYC).", "r²SCAN single points at the full cutoff, on the fine mesh with a search for lower electronic states, and on the coarse mesh, in our DFT code, 6 runs (95 atoms): 26 to 48 s each on one H100.", "a search for single sites' forms with the learned potential PET-MAD-S 1.6, which only proposes structures, 2 runs (95 to 96 atoms): 112 to 171 s each on 4 vCPUs (AMD EPYC, Intel Xeon).", "r²SCAN relaxations of one site, in our DFT code, 2 runs (95 to 96 atoms): 47 to 191 s each on 8 vCPUs (AMD EPYC)."]}